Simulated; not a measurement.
{"formula": "Pd6Zn2Bi", "space_group": "C2/m", "property": "orbital make-up of the electronic states", "method": {"name": "r²SCAN, with Löwdin's projections of the states", "program": "our DFT code", "known_error": "In our tests on 61 crystals, our DFT code and VASP agreed within 0.05 eV on a centre and 1 point on a share nine times in ten, but another choice of orbitals often changes a share by 10 to 60% of itself, and typically moves a centre by 0.1 eV, or by 0.3 for an early metal's d and 0.7 for a metal's p."}, "notes": ["Our DFT code projects the states on free atoms' orbitals, made orthogonal by Löwdin's method, and our own script averages over energy, so counts and shares are approximate.", "A shell's centre is the mean energy of the middle 80% of its filled states, over all its element's atoms, and its marks are the means around their 10% and 90% points. Its count includes its share of the bonds, so a formally empty shell has one too.", "In our tests against measurement (in arXiv:1505.05245 and arXiv:2007.11150), r²SCAN put the d states of Zn and Cd 1.6 to 3.2 eV too high.", "Energies are from the Fermi level, and states are counted down to −12 eV, or −17 for Zn 3d, Bi 6s and Bi 6p. A shell may have gaps between its marks, so its centre is a mean and needn't be a level. Weight in a distant band can pull a mark far out, and the centre too.", "Densities of states are of both spins, and are converged to about 5%, except beside narrow peaks and in dips. Those at the Fermi level are averaged over about 0.1 eV, so beside a steep edge they take in its tail.", "The rest of the states lies in shells that aren't named, such as most elements' outer s, or in no orbital, as between the atoms. Most metals' empty p shells aren't projected on, so their neighbours' counts and shares take in part of that weight.", "These states are calculated without spin–orbit coupling, which would split Bi 6p."], "structure": {"cell": {"a": 8.808, "b": 3.764, "c": 8.921, "beta": 101.73}, "sites": [["Pd", "4i", 0.0199, 0, 0.3192], ["Pd", "4i", 0.315, 0, 0.1264], ["Pd", "4i", 0.3464, 0, 0.4495], ["Zn", "4i", 0.2902, 0, 0.7218], ["Bi", "2a", 0, 0, 0]], "relaxed_in": "r²SCAN", "starting_structure": "a calculated one from the Alexandria database"}, "values": {"filled_shells": {"Pd 4d": {"electrons_per_atom": 9.5, "centre_eV": -2.7, "lower_mark_eV": -4.6, "upper_mark_eV": -1.0}, "Zn 3d": {"electrons_per_atom": 10.0, "centre_eV": -7.17, "lower_mark_eV": -7.3, "upper_mark_eV": -6.5}, "Bi 6s": {"electrons_per_atom": 1.8, "centre_eV": -11.3, "lower_mark_eV": -12.4, "upper_mark_eV": -3.3}, "Bi 6p": {"electrons_per_atom": 3.2, "centre_eV": -3.98, "lower_mark_eV": -6.3, "upper_mark_eV": -0.7}}, "states_at_the_fermi_level_per_eV_per_atom": 0.54, "mean_states_per_eV_per_atom_in_ranges_from_the_fermi_level": {"−1.5 to 0 eV": 0.95, "−0.3 to 0 eV": 0.5, "0 to 0.3 eV": 0.43, "0 to 1.5 eV": 0.34}, "shares_at_the_fermi_level_percent": {"Pd 4d": 55, "Bi 6p": 16, "Bi 6s": 2, "the rest": 27}, "states_at_the_fermi_level_per_eV_per_atom_of_its_element": {"Pd 4d": 0.45, "Zn 3d": 0.009, "Bi 6s": 0.096, "Bi 6p": 0.77}}, "ground_state": {"method": "r²SCAN", "program": "our DFT code", "energy_above_hull_meV_per_atom": 94, "magnetic_order": "none"}, "notes_on_the_results": {"notes": ["Within 1.5 eV of the Fermi level the density of states, per eV and atom and averaged over about 0.1 eV, is highest (1.71) at the lower end of that range. Within 1.5 eV of the Fermi level it is lowest (0.30) at +1.00 eV."]}, "run_times": {"this_property": ["Our DFT code, r²SCAN single point with density of states (9 atoms, 400 k-points, 2,888-point k-mesh for the density of states): 77 s on 16 vCPUs (Intel Xeon)."]}}